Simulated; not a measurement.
{"formula": "Sr2O(CN2)", "space_group": "R-3m", "property": "point defect", "of": {"defect": "Li on Sr's site"}, "method": {"name": "HSE06 supercell at one k-point, with the atoms held where r²SCAN left them after a search in PBEsol, and corrected for its size", "program": "VASP 6.6.1, with our DFT code for the band gap and the permittivities, and pydefect 0.10.1 for the correction", "known_error": "Only two deep acceptors' levels were checked, which were 0.06 and 0.13 eV deeper than measured; it binds localised holes less deeply than our study in r²SCAN, by up to 2 eV in the widest gaps."}, "notes": ["Charges from +3 to −1 were calculated, in a supercell of 48 atoms whose images lie 9.9 Å apart. There, at one mean-value k-point, away from Γ, VASP relaxed 15 defect structures with PBEsol, and then, with r²SCAN, the best at each charge that the defect held. A relaxation stops, often at its first step in the second functional, once it is predicted to gain under 4 meV more in the first or 8 meV in the second, and that gain is counted. One that runs out of steps may have up to 50 meV left. The size correction (after Kumagai and Oba) uses a static permittivity of 10.6 to 11.8 by axis.", "Only the nearest neighbours are listed, so longer bonds may be left out.", "The remaining notes are on the crystal's structure and ground state.", "The gap in r²SCAN is typically 20 to 30% too narrow, by our tests."], "caution": "Some of these results are doubtful; see the notes after them.", "structure": {"cell": {"a": 3.806, "c": 24.217}, "sites": [["Sr", "6c", 0, 0, 0.2268], ["C", "3a", 0, 0, 0], ["O", "3b", 0, 0, 0.5], ["N", "6c", 0, 0, 0.0507]], "relaxed_in": "r²SCAN", "starting_structure": "a calculated one, made by putting other elements into a structure from the Materials Project or the Crystallography Open Database and relaxing it with the learned potential PET-OMat"}, "values": {"host_band_gap_eV": 4.91, "stable_charges": [0, -1], "further_charges_may_be_stable": true, "transition_levels": [{"charges": "0/-1", "above_valence_band_eV": null, "below_conduction_band_eV": null}]}, "ground_state": {"method": "r²SCAN", "program": "our DFT code", "energy_above_hull_meV_per_atom": 27, "magnetic_order": "none"}, "notes_on_the_results": {"notes": ["VASP then ran HSE06 on two of the defect's structures and on the perfect cell, with the atoms held. Those are the states that were stable in r²SCAN or might become so, and the hybrid hasn't tested any other charge. The valence-band top is the perfect cell's highest level, moved by r²SCAN's step from its k-point to the true top, and the gap of 4.9 eV is HSE06's by our DFT code.", "As the Fermi level rises through the gap, the defect's charge goes from 0 to −1. (0/−1) isn't settled: at a charge of 0, the study in r²SCAN, with self-interaction taken out, traps its hole, and the hybrid binds it less than that study does, and by under 0.6 eV if at all, on a structure from that study. It isn't known whether the defect can turn positive.", "Counting from the valence-band top, the study from r²SCAN's energies, in the same gap, has (0/−1) at 0.93 eV. That study's energy at a charge of 0 isn't plain r²SCAN's, whose self-interaction tends to spread a carrier. The trapped hole's energy is taken from its orbital, as calculated in the same structure without that carrier.", "At a charge of −1, it has 3 N at 2.08 Å, where Sr had 3 N at 2.58 Å and 3 O at 2.64 Å (of which 3 O are now 3.37 to 3.41 Å away), and lies 0.8 Å off the site.", "With self-interaction taken out, the study in r²SCAN traps a hole 0.93 eV from the valence-band top, at a charge of 0. Methods can differ by half an eV or more on such a carrier, even on one structure.", "These further numbers aren't settled. A state at a charge of 0 isn't counted, since a carrier is bound less than in r²SCAN with its self-interaction taken out. If it is counted, then by HSE06's own states, at 0 and −1, (0/−1) lies 0.22 eV above the valence-band top.", "No starting structure put a second hole into the first one's distortion, so a state with two may lie lower than any here, which would deepen its level or add one.", "HSE06 often makes so wide a gap too narrow, by a few tenths of an eV or, in the widest, by over 2 eV, so levels may lie further from one edge or both than is given, and one just inside the true gap may be missed."]}, "run_times": {"this_property": ["Our DFT code, r²SCAN single point (6 atoms, 100 k-points): 4 s on 4 vCPUs (AMD EPYC).", "Our DFT code, HSE06 single point with band energies (6 atoms, 50 k-points, bands at 2 k-points): 16 s on 16 vCPUs (AMD EPYC).", "Our DFT code, r²SCAN single point with band energies (6 atoms, 256 k-points, bands at 4 k-points): 6 s on 4 vCPUs (AMD EPYC).", "Our DFT code, r²SCAN DFPT Γ-point phonons, permittivity and Born charges with their ground state (6 atoms, 100 k-points, further k-points of its own for the field's response): 22 s on 4 vCPUs (AMD EPYC).", "pydefect, finite-size charge corrections, 23 runs: 2 to 4 s each on 4 vCPUs, summing to 56 s.", "Its runs, timed or not, include those on the perfect crystal, and the semilocal search for the defect's structures."]}}